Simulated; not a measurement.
{"formula": "Th2O(PO4)2", "space_group": "Cmce", "property": "point defect", "of": {"defect": "F on O's site", "site": ["O", "4a", 0, 0, 0]}, "method": {"name": "DD-RSH-CAM supercell at one k-point, with the atoms held where r²SCAN left them after a search in PBEsol, and corrected for its size", "program": "VASP 6.6.1, with our DFT code for the band gap and the permittivities, and pydefect 0.10.1 for the correction", "known_error": "Seventeen donors' levels were 0.19 eV from measured ones on average, but the six deeper than 0.1 eV were 0.4 off and the worst 1.7."}, "notes": ["Each charge's spin was chosen at a k-point that splits degenerate levels, and in PBEsol unless another came close there, so a higher one may be the true one. Only the nearest neighbours are listed, so longer bonds may be left out.", "The remaining notes are on the crystal's structure and ground state.", "The gap in r²SCAN is typically 20 to 30% too narrow, by our tests."], "caution": "Some of these results are doubtful; see the notes after them.", "values": {"host_band_gap_eV": 9.26, "stable_charges": null, "transition_levels": [{"charges": "+1/0", "above_valence_band_eV": 7.77, "below_conduction_band_eV": 1.5}, {"charges": "0/-1", "above_valence_band_eV": null, "below_conduction_band_eV": null}]}, "structure": {"cell": {"a": 7.219, "b": 9.266, "c": 12.915}, "sites": [["Th", "8f", 0, 0.2072, 0.0725], ["P", "8f", 0, 0.1104, 0.3595], ["O", "4a", 0, 0, 0], ["O", "8f", 0, 0.0519, 0.6236], ["O", "8f", 0, 0.1462, 0.2448], ["O", "16g", 0.167, 0.1822, 0.416]], "relaxed_in": "r²SCAN", "starting_structure": "a calculated one from the Materials Project"}, "ground_state": {"method": "r²SCAN", "program": "our DFT code", "energy_above_hull_meV_per_atom": 9, "magnetic_order": "none"}, "notes_on_the_results": {"notes": ["Charges from +1 to −1 were calculated, in a supercell of 104 atoms whose images lie 11.7 Å apart. There, at one mean-value k-point, away from Γ, VASP relaxed 13 defect structures with PBEsol, and then, with r²SCAN, the best at each charge that the defect held. A relaxation stops, often at its first step in the second functional, once it is predicted to gain under 4 meV more in the first or 8 meV in the second, and that gain is counted. One that runs out of steps may have up to 50 meV left. The size correction (after Kumagai and Oba) uses a static permittivity of 8.7 to 9.6 by axis. Of three sites it is on the one that is lowest at a charge of +1, by 1.39 and 1.73 eV in PBEsol. Its other charges were started only there, and on another site its levels may differ. Of the four sites that O has, only three were calculated.", "VASP then ran DD-RSH-CAM on three of the defect's structures and on the perfect cell, with the atoms held. Those are the states that were stable in r²SCAN or might become so, and the hybrid hasn't tested any other charge. The valence-band top is the perfect cell's highest level, moved by r²SCAN's step from its k-point to the true top, and the gap of 9.3 eV is DD-RSH-CAM's by our DFT code. These values leave out spin–orbit coupling, which narrows the ground state's gap by 0.10 eV. DD-RSH-CAM's share of exact exchange falls from 100% at short range to 34% at long range, which is the inverse of the crystal's electronic permittivity, and is half way between at 0.4 Å. Where a band edge is made of f levels, DD-RSH-CAM's gap can be far too wide. In our tests of CeO₂ and ThO₂, whose f shells are empty, it is 5.0 and 7.3 eV, where HSE06 gives 3.6 and 6.1.", "The study in r²SCAN has these doubts. At a charge of −1, but for the move of the conduction-band bottom to HSE06's, electrons are bound hardly more deeply than in the perfect crystal, if at all, and may lie on the host. So that charge isn't counted. Whether a charge more negative than 0 is stable isn't known, since that turns on an energy that this method can't give. The hybrid ran only on its structures, so a level beside a charge of −1 isn't settled here either.", "As the Fermi level rises through the gap, the defect's charge seems to go from +1 to 0, then −1. (+1/0) lies 7.77 eV above the valence-band top and 1.50 eV below the conduction-band bottom. (0/−1) isn't settled, and came out 8.42 eV above the valence-band top and 0.84 eV below the conduction-band bottom.", "Counting from the valence-band top, the study from r²SCAN's energies, in HSE06's gap of 7.0 eV, has (+1/0) at 5.68 eV; (0/−1) at 6.43 eV. That puts (+1/0) 1.27 eV and (0/−1) 0.52 eV below HSE06's conduction-band bottom. Not all of that study's levels are settled.", "At a charge of +1, it has 2 Th at 2.31 Å, where O had 2 Th at 2.14 Å. At a charge of 0, with one unpaired electron and 86% of the atoms' spin on two Th, it has 2 Th at 2.32 to 2.38 Å and 2 O at 2.81 Å, where O had 2 Th at 2.14 Å, and lies 1.1 Å off the site. At a charge of −1, with two unpaired electrons and 87% of the atoms' spin on two Th, it has 2 Th at 2.30 to 2.37 Å and 3 O at 2.75 to 2.78 Å, where O had 2 Th at 2.14 Å, and lies 1.3 Å off the site.", "Much of the conduction-band bottom lies on Th, whose 5f levels r²SCAN misplaces, so the defect's levels are less sure than usual.", "In r²SCAN another spin lay about as low at a charge of −1. The hybrid wasn't run with that spin, so such a charge may be more stable than it seems here."]}, "run_times": {"this_property": ["Our DFT code, r²SCAN DFPT permittivity and Born charges with their ground state (26 atoms, 24 k-points, further k-points of its own for the field's response): 20 s on 16 vCPUs (AMD EPYC).", "Our DFT code, RPA@r²SCAN dielectric matrix at one q-point with its ground state (26 atoms, 3 k-points, 1,802 empty bands, 150 eV screening cutoff): 72 s on 16 vCPUs (Intel Xeon).", "Our DFT code, DD-RSH-CAM single point (26 atoms, 16 k-points): 3.2 min on 16 vCPUs (Intel Xeon).", "Our DFT code, r²SCAN single point (26 atoms, 24 k-points): 16 s on 4 vCPUs (Intel Xeon).", "Our DFT code, HSE06 single point (26 atoms, 16 k-points): 49 s on 16 vCPUs (AMD EPYC).", "Our DFT code, r²SCAN single point with band energies (26 atoms, 75 k-points, bands at 4 k-points): 6 s on 16 vCPUs (AMD EPYC).", "Our DFT code, r²SCAN DFPT Γ-point phonons, permittivity and Born charges with their ground state (26 atoms, 24 k-points, further k-points of its own for the field's response): 84 s on 16 vCPUs (Intel Xeon).", "pydefect, finite-size charge corrections, 15 runs: 2 to 5 s each on 4 vCPUs, summing to 36 s.", "Its runs, timed or not, include those on the perfect crystal, and the semilocal search for the defect's structures."]}}